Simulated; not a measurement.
{"guest": "Sb", "face": "Cu(110)", "about": "Sb in place of Cu, from the face inwards. That bears on whether it gathers at the face of a growing film of Cu, or is buried in it.", "method": "Plane-wave PAW DFT in VASP 6.6.1, with its usual datasets at 450 eV. rev-vdW-DF2 made the structures, from the proposals of the learned potential PET-MAD. RPBE, BEEF-vdW and r²SCAN+rVV10 are single points on those, with all lengths scaled to each one's own lattice. The face is an ideal one, in a small cell with no other defect, and energies are electronic unless they say otherwise. The slab is Cu54, 10.1 Å thick with its lowest 18 atoms held, in a cell of 0.55 nm² by 23.7 Å. Its k-mesh is 3×3 for structures and 7×7 for energies, which are extrapolated from a Gaussian smearing of 0.2 eV, and have a dipole correction. The slab's runs have no spin, and each state was tested for a magnet from one start in rev-vdW-DF2. Against rev-vdW-DF2's, lengths are +2.0% in RPBE, +1.6% in BEEF-vdW, -1.0% in r²SCAN+rVV10. The guest is counted from SbH3 less 3/2 H2, in the gas, and the atom that it replaces from solid Cu.", "search": "One Cu atom was replaced in each of 4 of its planes. At each site, PET-MAD relaxed 32 starts up to 1.5 Å off the site, and DFT the lowest one or two that stayed within 2.4 Å of it and left the other atoms on theirs. Any structure in which whole planes of the film had slid was set aside, even if lower, since these values are for the unfaulted film. The guest may be lower between the atoms, on top of the face, or where a neighbour has filled the site, none of which is sought here, and nor is any barrier.", "known_errors": ["Our check against measurements, mostly quoted ones, had only lone atoms in pure metals, with no halogen and only two on a lattice site. It added the interstitials' zero-point energies. For the deepest H's energy against the enthalpy of solution in the bulk, in 14 cases (H), rev-vdW-DF2 was off by a mean 0.11 eV (24% of their mean size), and by 21% in the changes between them, which met our mark. The first figure is 42% in RPBE, 52% in BEEF-vdW and 23% in r²SCAN+rVV10. For the face's state against the deepest, beside the enthalpy of segregation, in 15 cases (C, S, Si and H), rev-vdW-DF2 was off by a mean 0.29 eV (23% of their mean size), and by 56% in the changes between them, which missed our mark. The first figure is 25% in RPBE, 25% in BEEF-vdW and 30% in r²SCAN+rVV10. Those on a lattice site were off by 0.70 eV (50%) and 0.75 eV (79%), against measurements that we had marked beforehand as weak.", "In random samples, the differences between a case's states and tops moved by a mean 0.01 eV (1% of their mean size) and at most 0.10 eV, in 174 cases, with two more k-points each way in rev-vdW-DF2. Lone atoms' formation energies then moved by a mean 0.01 eV (1% of their mean size) and at most 0.14 eV, in 171 cases. The Bader charges' grid wasn't tested.", "Our DFT code, a second code with its own datasets, differed on the energies between states and tops by a mean 0.02 eV (1% of their mean size) and at most 0.14 eV, in 122 cases, and in r²SCAN+rVV10 by a mean 0.02 eV (1% of their mean size) and at most 0.15 eV, in 122 cases. It didn't repeat the formation energies.", "On lattice sites, a larger slab moved those differences in rev-vdW-DF2 by a mean 0.11 eV (13% of their mean size) and at most 0.53 eV, in 18 cases, and the formation energies by a mean 0.09 eV (5% of their mean size) and at most 0.59 eV, in 20 cases.", "Between the atoms, a larger slab moved those differences in rev-vdW-DF2 by a mean 0.08 eV (4% of their mean size) and at most 0.37 eV, in 9 cases, and the formation energies by a mean 0.05 eV (4% of their mean size) and at most 0.20 eV, in 9 cases.", "With three times the starts, on the same potential, 1 of 119 states and 1 of 15 tops were new or over 0.05 eV lower."], "sites": [{"site_under_the_outermost_atoms_Å": 0.0, "the_guest_lies": "in the site", "formation_energy_eV": {"rev-vdW-DF2": -2.67, "RPBE": -2.09, "BEEF-vdW": -2.4, "r²SCAN+rVV10": -2.83, "range": "0.74 eV, 30% of their mean size", "signs": "agree"}, "energy_over_that_at_3.7_Å_eV": {"rev-vdW-DF2": -1.92, "RPBE": -1.7, "BEEF-vdW": -1.68, "r²SCAN+rVV10": -2.22, "range": "0.54 eV, 29% of their mean size", "signs": "agree"}, "in_rev-vdW-DF2": {"move_off_the_site_Å": 0.52, "height_over_the_clean_face's_outermost_atoms_Å": 0.52, "nearest_neighbours_Å": {"Cu": [2.64, 2.64, 2.76, 2.76, 2.76, 2.76, 2.94]}, "bader_charge_e": 0.04, "largest_move_of_a_film_atom_Å": 0.06, "it_and_its_neighbours_Å": "Sb 0.00 0.00 0.52; Cu -0.87 2.44 0.03; Cu 0.86 -2.45 0.03; Cu 1.27 1.80 -1.14; Cu 2.13 -0.60 -1.14; Cu -1.28 -1.80 -1.14; Cu -2.13 0.59 -1.14; Cu 0.00 0.00 -2.42"}}, {"site_under_the_outermost_atoms_Å": 1.2, "the_guest_lies": "beside or over the vacancy, rather than in it", "formation_energy_eV": {"rev-vdW-DF2": -1.8, "RPBE": -1.35, "BEEF-vdW": -1.61, "r²SCAN+rVV10": -1.9, "range": "0.55 eV, 33% of their mean size", "signs": "agree"}, "energy_over_that_at_3.7_Å_eV": {"rev-vdW-DF2": -1.05, "RPBE": -0.96, "BEEF-vdW": -0.89, "r²SCAN+rVV10": -1.29, "range": "0.40 eV, 38% of their mean size", "signs": "agree"}, "in_rev-vdW-DF2": {"move_off_the_site_Å": 2.4, "height_over_the_clean_face's_outermost_atoms_Å": 1.24, "nearest_neighbours_Å": {"Cu": [2.56, 2.56, 2.57, 2.57]}, "bader_charge_e": 0.05, "largest_move_of_a_film_atom_Å": 0.06, "it_and_its_neighbours_Å": "Sb 0.00 0.00 1.24; Cu 2.17 -0.57 0.01; Cu -1.33 -1.81 0.01; Cu 1.30 1.84 0.01; Cu -2.17 0.61 0.00"}}, {"site_under_the_outermost_atoms_Å": 2.5, "the_guest_lies": "in the site", "formation_energy_eV": {"rev-vdW-DF2": -0.7, "RPBE": -0.33, "BEEF-vdW": -0.66, "r²SCAN+rVV10": -0.56, "range": "0.37 eV, 66% of their mean size", "signs": "agree"}, "energy_over_that_at_3.7_Å_eV": {"rev-vdW-DF2": 0.06, "RPBE": 0.06, "BEEF-vdW": 0.07, "r²SCAN+rVV10": 0.05, "range": "0.02 eV, of values near zero", "signs": "agree"}, "in_rev-vdW-DF2": {"move_off_the_site_Å": 0.05, "height_over_the_clean_face's_outermost_atoms_Å": -2.43, "nearest_neighbours_Å": {"Cu": [2.61, 2.61, 2.64, 2.64, 2.64, 2.64, 2.65, 2.66, 2.67, 2.67, 2.68, 2.68]}, "bader_charge_e": 0.19, "largest_move_of_a_film_atom_Å": 0.24, "it_and_its_neighbours_Å": "Sb 0.00 0.00 -2.43; Cu 0.87 -2.46 -2.41; Cu -0.87 2.46 -2.41; Cu 1.32 1.86 -3.74; Cu -1.32 -1.86 -3.74; Cu 2.20 -0.62 -3.74; Cu -2.20 0.62 -3.74; Cu 0.00 0.00 -5.08; Cu 0.00 0.00 0.24; Cu -1.30 -1.85 -0.99; Cu 1.30 1.84 -0.99; Cu -2.17 0.62 -0.99; Cu 2.17 -0.62 -0.99"}}, {"site_under_the_outermost_atoms_Å": 3.7, "the_guest_lies": "in the site", "formation_energy_eV": {"rev-vdW-DF2": -0.75, "RPBE": -0.39, "BEEF-vdW": -0.73, "r²SCAN+rVV10": -0.61, "range": "0.36 eV, 58% of their mean size", "signs": "agree"}, "in_rev-vdW-DF2": {"move_off_the_site_Å": 0.09, "height_over_the_clean_face's_outermost_atoms_Å": -3.65, "nearest_neighbours_Å": {"Cu": [2.61, 2.61, 2.63, 2.63, 2.64, 2.64, 2.66, 2.66, 2.66, 2.66, 2.69, 2.73]}, "bader_charge_e": 0.16, "largest_move_of_a_film_atom_Å": 0.25, "it_and_its_neighbours_Å": "Sb 0.00 0.00 -3.65; Cu 0.87 -2.46 -3.68; Cu -0.87 2.46 -3.68; Cu -1.33 -1.86 -2.35; Cu 1.33 1.87 -2.35; Cu -2.21 0.62 -2.34; Cu 2.21 -0.62 -2.35; Cu -1.32 -1.86 -5.03; Cu 1.32 1.86 -5.03; Cu 2.19 -0.62 -5.03; Cu -2.19 0.62 -5.03; Cu 0.00 0.00 -6.34; Cu 0.00 0.00 -0.91"}}], "run_times": ["rev-vdW-DF2 single points on a crystal at several volumes in VASP (1 atoms): 406 s on 16 vCPUs (AMD EPYC).", "RPBE single points on a crystal at several volumes in VASP (1 atoms): 24 s on 16 vCPUs (AMD EPYC).", "BEEF-vdW single points on a crystal at several volumes in VASP (1 atoms): 333 s on 16 vCPUs (AMD EPYC).", "r²SCAN+rVV10 single points on a crystal at several volumes in VASP (1 atoms): 81 s on 16 vCPUs (AMD EPYC).", "a search with the learned potential PET-MAD, 5 runs (54 atoms): 44 to 110 s each on 16 vCPUs (AMD EPYC, Intel Xeon).", "rev-vdW-DF2 relaxation of a slab in VASP, with the learned potential PET-MAD choosing the steps, 7 runs (54 atoms): 399 to 2,058 s each on 16 vCPUs (AMD EPYC, Intel Xeon).", "rev-vdW-DF2 single point on a slab in VASP, with Bader's charges by critic2, 5 runs (54 atoms): 1,184 to 2,252 s each on 16 vCPUs (AMD EPYC, Intel Xeon).", "RPBE, BEEF-vdW and r²SCAN+rVV10 single points on a slab in VASP, 5 runs (54 atoms): 4,785 to 10,327 s each on 16 vCPUs (AMD EPYC, Intel Xeon).", "rev-vdW-DF2 test for spin in VASP, 5 runs (54 atoms): 827 to 1,312 s each on 16 vCPUs (AMD EPYC, Intel Xeon).", "rev-vdW-DF2 relaxation of a molecule, and its single points in four functionals, in VASP, 2 runs (2 to 4 atoms): 132 to 213 s each on 16 vCPUs (AMD EPYC)."]}